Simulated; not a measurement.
{"formula": "Ti4CuZn3", "space_group": "P4/mmm", "property": "optical response and colour of a metal", "method": {"name": "r²SCAN", "program": "dft", "known_error": "In our tests on 21 metals, its reflectance near 633 nm missed the measured one by 4 percentage points in the median, but by 19 to 28 in copper, TiN and AuAl₂, and in an earlier test by 38 in VN."}, "notes": ["The spectrum is that of independent particles, without local fields or spin–orbit coupling. The free electrons' damping isn't calculated, but taken as 0.1 eV. The transitions between bands are smeared by 0.1 eV, and their lifetimes, which would smooth peaks and dips, are left out.", "A reflectance is a flat surface's at normal incidence, and the colour is that of its mirror reflection in daylight. They and ε are means over polarisations. The film is free-standing and has that mean ε, and the sunlight is AM1.5G. The sphere is far smaller than the wavelength, and a value for a range is a mean over photon energy. The dip is the lowest clear local minimum from 390 to 750 nm, and its place is only rough.", "These are the figures of the magnetic order that is given, and can change much with that order. The plasma energy and colour can be far off if the moments are false.", "The lowest plasmon is taken as the first energy at which ε₁ rises through zero with an ε₂ under 2, or under 5 if that zero is sharp. The strongest peak of energy loss can lie far higher. Over 8 eV ε₁ often grazes zero, so the plasmon can be many eV wide, and another zero could have counted. Its energy hasn't been tested against measurement.", "The remaining notes are on the crystal's structure and ground state.", "r²SCAN can give a metal moments that are too large, or that the real one lacks, and can choose the wrong order."], "caution": "The crystal's structure or ground state is in some doubt; see the notes after the results.", "values": {"unscreened_plasma_energy_of_free_electrons_eV": 4.54, "least_unscreened_plasma_energy_over_polarisations_eV": 3.75, "polarisation_of_plasmon_and_onset": "across c", "lowest_plasmon_eV": 15.04, "interband_onset_eV": null, "reflectance_percent": {"450 nm": 52, "550 nm": 48, "633 nm": 50, "650 nm": 50}, "permittivity_at_633_nm": {"ε1": 0.88, "ε2": 17}, "dip_in_reflectance": {"wavelength_nm": 540, "reflectance_percent": 48}, "interband_ε2": {"0.5 eV": 45, "0.75 eV": 27, "1 eV": 23, "1.25 eV": 17, "1.5 eV": 19, "2 eV": 17, "3 eV": 13, "5 eV": 5.9}, "colour_CIELAB": {"L*": 76, "a*": 2, "b*": -3, "C*": 3}, "sunlight_absorbed_by_an_opaque_piece_percent": 43, "daylight_through_a_10_nm_film_percent": 27, "width_of_hyperbolic_range_eV": 0.0, "absorption_of_a_small_sphere_in_water_um2_per_um3": {"400 to 700 nm": 16, "700 to 1350 nm": 7.0}, "mean_interband_ε2_from_800_to_2500_nm": 24}, "structure": {"cell": {"a": 3.967, "c": 7.665}, "sites": [["Ti", "4i", 0, 0.5, 0.2463], ["Cu", "1a", 0, 0, 0], ["Zn", "1b", 0, 0, 0.5], ["Zn", "1c", 0.5, 0.5, 0], ["Zn", "1d", 0.5, 0.5, 0.5]], "relaxed_in": "r²SCAN", "starting_structure": "a calculated one from the Alexandria database"}, "ground_state": {"method": "r²SCAN", "program": "dft", "energy_above_hull_meV_per_atom": 20, "magnetic_order": "antiferromagnetic", "kind_of_order_is_decided_in_this_method": false}, "notes_on_the_results": {"notes": ["The free electrons' plasma energy is 4.54 eV (4.9 across c and 3.7 along c). The plasmon is given for light polarised across c, where the crystal conducts best. That polarisation's ε₁ first rises through zero at 1.66 eV, but with an ε₂ of 17 that is too damped to count as a plasmon. The lowest zero that is sharp, or has little loss, is the plasmon at 15.04 eV.", "Up to 8 eV, the mean ε₂ of the transitions between bands has a local peak of 11 at 6.5 eV. For light polarised across c, the ε₂ of the transitions between bands is already over 1 at 0.3 eV, the lowest energy that is looked at, so no onset is given. A clear window, in which it stays under 1 just above the plasmon, is looked for only where the plasmon lies under 5 eV.", "At 633 nm, by axis, ε is 1.7 + 16i across c and −0.81 + 19i along c. Depending on the polarisation, it reflects 49% across c and 54% along c, a contrast of 5 points.", "Between 0.5 and 5 eV, a small sphere of it in water absorbs with its most prominent peak at 4.52 eV, where its cross-section for each volume is 61 μm² per μm³ and ε is −1.3 + 6.4i for the polarisation that absorbs most. The sphere's plasmon needs ε₁ near −3.5 and a small ε₂.", "From 1.72 eV to 2.63 eV, ε₁ is negative for one polarisation and positive for another, and that is the widest of several such stretches. But to count as hyperbolic it has to be larger in size than ε₂ in both, and no such range is 0.05 eV wide. Within that stretch it comes nearest at 2.53 eV, where ε is 2.3 + 19i across c and −1.6 + 14i along c.", "The remaining notes are on the crystal's structure and ground state.", "The crystal's relaxation moved far from the starting structure.", "The magnetic order is undecided, since the lowest states are too close to rank with confidence."]}, "run_times": {"this_property": ["r²SCAN single point with independent-particle optics (8 atoms, 810 k-points, 405-point k-mesh for the optics, 112 bands, k·p interpolation between the k-points, spin-polarised): 3.4 min on 4 vCPUs (AMD EPYC)."]}}